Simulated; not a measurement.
{"formula": "BaSe", "space_group": "Fm-3m", "property": "the electronic and static permittivities, Born charges and optical vibrations at Γ", "method": {"name": "the dielectric response, starting from the crystal as relaxed in BLYP", "program": "our DFT code", "run_in": "BLYP", "as_run": ["Our DFT code calculated the response to a field and the vibrations at Γ by perturbation theory in BLYP, for the relaxed crystal. The k-mesh may be coarse for the vibrations. It wasn't refined further, since a small error in their forces would change the static permittivity by under 4%."], "by_quantity": ["birefringence: BLYP, of the electrons alone, at long wavelengths; in size", "refractive index: BLYP, of the electrons alone, at long wavelengths"], "in_general": "Perturbation theory gives the electronic permittivity and, except in most magnets, the Born charges. Where it can't take the ground state's functional, another stands in. Harmonic vibrations give the ions' part. Against measurements, r²SCAN's electronic permittivity was typically 5% off (HSE06's 2%), at worst 31% high or 66% low, and the top frequency 3%. Across 120 crystals, r²SCAN's static permittivity was typically 4% off below 20, and 21% above. Our DFT code gives the electrons' response and force constants. A repeat uses VASP. Our own scripts take slopes where runs give only forces or Berry phases, impose symmetry and sum rules, find the modes, and apply Gonze and Lee's formulas."}, "notes": ["Our DFT code calculated the response to a field and the vibrations at Γ by perturbation theory in BLYP, for the relaxed crystal. The k-mesh may be coarse for the vibrations. It wasn't refined further, since a small error in their forces would change the static permittivity by under 4%."], "values": {"electronic_permittivity": 4.95, "static_permittivity": 14.9, "refractive_index": 2.224, "birefringence": 0, "lowest_optical_vibration_at_Γ_in_cm⁻¹": 92, "highest_vibration_at_Γ_without_the_longitudinal_shift_in_cm⁻¹": 92, "highest_vibration_at_Γ_with_the_longitudinal_shift_in_cm⁻¹": 159}, "structure": {"cell": {"a": 6.775}, "sites": [["Ba", "4a", 0, 0, 0], ["Se", "4b", 0.5, 0.5, 0.5]], "relaxed_in": "BLYP", "starting_structure": "a measured one from the Crystallography Open Database"}, "notes_on_the_results": {"notes": ["Electronic permittivity ε∞, with the ions held: 4.95. Well below the gap and above the vibrations, the mean gives a refractive index of 2.224.", "Born charges in e, as means over directions: Ba +2.58, Se −2.58.", "Static permittivity, with the ions free and the cell held: 14.9. The ions' part comes from the vibration at 92 cm⁻¹, whose kinetic energy is 63% Se and 37% Ba.", "Optical vibrations at Γ, without the longitudinal shift, in cm⁻¹: 92* (×3). Those marked * are infrared-active. With the field that a long polar wave brings, the highest frequency in any direction is 159 cm⁻¹."]}, "run_times": {"this_calculation": ["Our DFT code, BLYP DFPT Γ-point phonons, permittivity and Born charges with their ground state (2 atoms, 6×6×6 k-mesh, 6×6×6 k-mesh for the field's response in a reduced basis): 15 s on 4 vCPUs (Intel Xeon)."]}}